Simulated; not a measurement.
{"formula": "V5Ge", "space_group": "Cmmm", "property": "surface energy and work function", "of": {"face": "(0 0 1)", "terminations": ["V2Ge, with 3 V at 1.57 Å beneath it as cut", "3 V, with V2Ge at 1.57 Å beneath it as cut"]}, "method": {"name": "r²SCAN on a slab", "program": "dft", "known_error": "In our r²SCAN tests on four faces of Fe and Ni, work functions were 0.25 to 1.0 eV too low, and Fe's mean surface energy matched measurement; other magnets' are untested."}, "notes": ["The slab was started in the crystal's magnetic order, and no other was tried at the face.", "The surface stress is rough: in our test on one face of a metal, it went from 0.8 to 1.9 N/m with the mesh and the thickness.", "The moments are sizes, for each element's outermost atoms, however deep those lie. Each is within a sphere whose radius is about 0.4 of its atom's shortest bond, so a change in that bond at the face changes the value by that alone.", "The cut breaks 50.9 V–V (2.53 to 3.14 Å) and 15.7 V–Ge (2.60 to 2.64 Å) bonds per nm², for the two new faces together.", "The slab's two sides differ, so its energy and stress are their means, and any pair of numbers is in the order of the terminations.", "The slab is bare and stoichiometric. A learned potential (PET-OMat) chose its cut and starting positions, from which r²SCAN relaxed it, with its middle held. A reconstruction may have been missed, and no other thickness was tried."], "caution": "The crystal's structure or ground state is in some doubt; see the notes after the results.", "values": {"mean_surface_energy_J_per_m2": 2.22, "work_function_eV": [3.81, 4.22], "mean_tensile_surface_stress_averaged_over_directions_N_per_m": 2.3, "outer_atoms_move_out_from_slab_middle_A": [{"V": -0.08, "Ge": 0.15}, {"V": {"least": -0.08, "greatest": 0.08}}], "moment_within_spheres_of_topmost_atoms_μB": [{"V": 1.52}, {"V": {"least": 1.85, "greatest": 2.28}}], "their_moment_within_spheres_in_the_crystal_μB": [{"V": 0.0}, {"V": 0.52}]}, "structure": {"cell": {"a": 4.134, "b": 12.349, "c": 3.143}, "sites": [["V", "2a", 0, 0, 0], ["V", "4i", 0, 0.3278, 0], ["V", "4j", 0, 0.161, 0.5], ["Ge", "2c", 0.5, 0, 0.5]], "relaxed_in": "r²SCAN", "starting_structure": "a calculated one from the Alexandria database", "slab": {"atoms": 48, "thickness_A": 12.6, "surface_cell": {"a": 4.13, "b": 12.35, "gamma": 90.0}}}, "ground_state": {"method": "r²SCAN", "program": "dft", "energy_above_hull_meV_per_atom": 48, "magnetic_order": "antiferromagnetic", "kind_of_order_is_decided_in_this_method": false}, "notes_on_the_results": {"notes": ["The remaining notes are on the crystal's structure and ground state.", "The magnetic order is undecided, since the lowest states are too close to rank with confidence. Only some starts reach its moments, and DFT often gives such a metal moments that the real one lacks, so this one's may not be real."]}, "run_times": {"this_property": ["The learned potential PET-OMat, first guess at the structure, which DFT may not use (12 atoms): 12 s on 4 vCPUs (AMD EPYC).", "The learned potential PET-OMat, screening and relaxations of candidate slabs, 3 runs (at most 96 atoms): from 39 s (1 face) to 3.2 min (12 faces) on 16 vCPUs, summing to 4.7 min.", "r²SCAN relaxation in a fixed cell, 4 runs (spin-polarised, cell with vacuum): from 90 s (24 atoms, 54 k-points, 6 steps) to 4.3 min (36 atoms, 30 k-points, 10 steps) on 16 vCPUs (AMD EPYC), summing to 12 min.", "r²SCAN single point, 8 runs (spin-polarised): from 74 s (12 atoms, 1,377 k-points) to 2.9 min (36 atoms, 81 k-points, cell with vacuum) on 16 vCPUs (AMD EPYC), summing to 16 min.", "Together these used 8.8 vCPU-hours.", "These runs were for 4 cuts of its faces together."]}}